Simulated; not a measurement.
{"formula": "CaPb3S4", "space_group": "Cmmm", "property": "electric field gradients and quadrupole couplings", "method": {"name": "r²SCAN+rVV10", "program": "dft", "known_error": "In our tests on 74 crystals, 83 quadrupole couplings of various elements lay typically 10% from the measured ones, and within 25% four times in five, though small ones can be far off."}, "notes": ["The gradients are for atoms at rest. Vzz is the tensor's principal value of largest size. A coupling is the size of eQVzz/h, for the isotope's tabulated quadrupole moment Q (Stone, IAEA, INDC(NDS)-0833, 2021). A site's number counts its element's sites in the structure's order.", "Spin–orbit coupling is left out, which can move the gradients at and beside Pb. In our tests it moved some heavy elements' by next to nothing, and Bi's in Bi₂Se₃ by over half.", "We haven't compared a gradient at Pb1 and Pb2 with measurement, so the known error doesn't cover it.", "The remaining notes are on the crystal's structure and ground state.", "The ground state's two gaps alone don't show whether spin–orbit coupling has inverted the bands.", "Without spin–orbit coupling, the gap in r²SCAN+rVV10 of a compound of Pb, Bi or Po can be far wider than the real one, as it is in PbTe and Bi₂Te₃.", "With spin–orbit coupling a gap in r²SCAN+rVV10 is usually too narrow, unless the bands are inverted, so it needn't be nearer the real one than the gap without."], "structure": {"cell": {"a": 8.346, "b": 11.77, "c": 4.151}, "sites": [["Ca", "2a", 0, 0, 0], ["Pb", "2b", 0.5, 0, 0], ["Pb", "4f", 0.25, 0.25, 0.5], ["S", "4h", 0.2391, 0, 0.5], ["S", "4i", 0, 0.2441, 0]], "relaxed_in": "r²SCAN+rVV10", "starting_structure": "a calculated one from the Alexandria database"}, "values": {"sites": {"Ca": {"Vzz_1e21_V_per_m2": 0.21, "asymmetry": 0.6, "isotope": "43Ca", "quadrupole_coupling_size_MHz": 0.212, "highest_NQR_line_MHz": 0.044}, "Pb1": {"Vzz_1e21_V_per_m2": -0.54, "asymmetry": 0.47}, "Pb2": {"Vzz_1e21_V_per_m2": 0.29, "asymmetry": 0.77}, "S1": {"Vzz_1e21_V_per_m2": 2.42, "asymmetry": 0.37, "Vzz_axis": "along b (towards a neighbouring Pb)", "isotope": "33S", "quadrupole_coupling_size_MHz": 4.06, "highest_NQR_line_MHz": 2.08}, "S2": {"Vzz_1e21_V_per_m2": -2.44, "asymmetry": 0.05, "Vzz_axis": "along b (along its bonds to Ca and Pb)", "isotope": "33S", "quadrupole_coupling_size_MHz": 4.09, "highest_NQR_line_MHz": 2.05}}}, "ground_state": {"method": "r²SCAN+rVV10", "program": "dft", "energy_above_hull_meV_per_atom": 15, "magnetic_order": "none"}, "notes_on_the_results": {"notes": ["By Löwdin's projections, S1's p orbital along the axis of Vzz holds 1.54 electrons, and the two across it 1.63 each on average; S2's p orbital along the axis of Vzz holds 1.65 electrons, and the two across it 1.55 each on average. These counts move charge from anions to cations, so they compare only between sites with like neighbours, and to about 0.03 electron. In our tests an imbalance of under 0.2 electron followed the gradient poorly."]}, "run_times": {"this_property": ["r²SCAN+rVV10 single point with electric field gradients (8 atoms, 225 k-points): 15 s on 4 vCPUs (Intel Xeon).", "r²SCAN+rVV10 single point (8 atoms, 225 k-points): 17 s on 4 vCPUs (Intel Xeon).", "Together these used 2.1 vCPU-minutes."]}}